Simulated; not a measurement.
{"formula": "HfNi2Si2", "space_group": "I4/mmm", "property": "electron–phonon coupling and superconductivity", "method": {"name": "Harmonic phonons and their coupling to the electrons by linear response in PBEsol, with spin–orbit coupling, and then the isotropic Eliashberg equations, with an assumed μ* of 0.13, the conventional value (arXiv:cond-mat/9604124), which we take at the phonons' root mean square energy", "program": "dft", "known_error": "In our tests on 11 heavy superconductors it gave 0.4 to 3.4 times the measured transition temperatures, and typically 0.8 times."}, "notes": ["The mesh of phonons stands for a supercell 11 Å wide. The electrons' smearing of 0.4 eV, with which the phonons were calculated, can hide a weak charge-density wave. For the sums over the Fermi surface, the phonons and their coupling were interpolated onto a much denser mesh.", "A transition temperature of zero means that none was found down to 0.1 K.", "It's in PBEsol since we don't run r²SCAN's linear response with spin–orbit coupling."], "caution": "Some of these results are doubtful; see the notes after them.", "values": {"electron_phonon_coupling_lambda": 0.29, "lambda_by_the_element_that_moves": {"Hf": 0.09, "Ni": 0.13, "Si": 0.07}, "three_lowest_branches_share_of_lambda_percent": 31, "most_strongly_coupled_share_of_the_zone_that_gives_half_of_lambda_percent": 43, "superconducting_temperature_K": 0.0, "superconducting_temperature_at_other_mu_star_K": {"0.10": 0, "0.16": 0}, "superconducting_temperature_anisotropic_K": 0.0, "sommerfeld_coefficient_with_phonon_enhancement_mJ_per_K2_per_mol_of_formula_units": 7.4, "states_of_both_spins_at_fermi_level_per_eV_per_atom": 0.49, "plasma_energy_eV": 5.4, "root_mean_square_fermi_speed_1e6_m_per_s": 0.55, "coupling_weighted_logarithmic_mean_phonon_energy_meV": 19, "coupling_weighted_root_mean_square_phonon_energy_meV": 25, "lambda_times_mean_square_phonon_energy_meV2": 180, "phonon_energy_below_which_half_of_lambda_lies_meV": 16, "highest_phonon_energy_meV": 64}, "structure": {"cell": {"a": 3.727, "c": 9.607}, "sites": [["Hf", "2a", 0, 0, 0], ["Ni", "4d", 0, 0.5, 0.25], ["Si", "4e", 0, 0, 0.3802]], "relaxed_in": "r²SCAN", "starting_structure": "a calculated one from the Materials Project"}, "ground_state": {"method": "r²SCAN", "program": "dft", "energy_above_hull_meV_per_atom": 0, "magnetic_order": "none"}, "notes_on_the_results": {"notes": ["The values aren't for the structure given, but for the one to which it relaxes again in PBEsol without spin–orbit coupling, where its volume is 0.8% smaller.", "With an eighth of the points on the mesh for the Fermi surface, λ comes out within 1%. The full mesh's density of states is within 3% of the converged one. The phonons' own mesh wasn't refined. The phonons were calculated directly at none of the wavevectors that would double the primitive cell, so an instability there could be missed."]}, "run_times": {"this_property": ["PBEsol single point, 2 runs (5 atoms): 3 s (147 k-points) and 6 s (1,600 k-points) on 4 vCPUs (AMD EPYC 9R45).", "PBEsol relaxation (5 atoms, 576 k-points, 6 steps): 9 s on 4 vCPUs (Intel Xeon 6975P-C).", "PBEsol+SOC DFPT electron–phonon coupling with its ground state, Boltzmann resistivity and Eliashberg equations (5 atoms, 9×9×9 k-mesh, 3×3×3 q-mesh, 22×22×22 fine k- and q-mesh): 61 min on 60 vCPUs (Intel Xeon).", "Together these used 61 vCPU-hours."]}}